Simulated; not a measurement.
{"formula": "GdRu4B4", "space_group": "I4_1/acd", "property": "orbital make-up of the electronic states", "method": {"name": "r²SCAN, with Löwdin's projections of the states", "program": "our DFT code", "known_error": "In our tests on 61 crystals, our DFT code and VASP agreed within 0.05 eV on a centre and 1 point on a share nine times in ten, but another choice of orbitals often changes a share by 10 to 60% of itself, and typically moves a centre by 0.1 eV, or by 0.3 for an early metal's d and 0.7 for a metal's p."}, "notes": ["Our DFT code projects the states on free atoms' orbitals, made orthogonal by Löwdin's method, and our own script averages over energy, so counts and shares are approximate.", "A shell's centre is the mean energy of the middle 80% of its filled states, over all its element's atoms, and its marks are the means around their 10% and 90% points. Its count includes its share of the bonds, so a formally empty shell has one too.", "r²SCAN puts Gd's filled 4f states about 3 eV too high, and its empty ones too low.", "Energies are from the Fermi level, and states are counted down to −12 eV, or −17 for Gd 5d and B 2p. A shell may have gaps between its marks, so its centre is a mean and needn't be a level. Weight in a distant band can pull a mark far out, and the centre too.", "Densities of states are of both spins, and are converged to about 5%, except beside narrow peaks and in dips. Those at the Fermi level are averaged over about 0.1 eV, so beside a steep edge they take in its tail.", "The rest of the states lies in shells that aren't named, such as most elements' outer s, or in no orbital, as between the atoms. Most metals' empty p shells aren't projected on, so their neighbours' counts and shares take in part of that weight.", "The d shell of Gd is wide enough to take in part of the neighbours' states, so its weight in the filled states and at the Fermi level can be too high.", "These states are calculated without spin–orbit coupling, which would split Gd 4f.", "The remaining notes are on the crystal's structure and ground state.", "r²SCAN can choose the wrong magnetic order in a metal."], "caution": "The crystal's structure or ground state is in some doubt; see the notes after the results.", "structure": {"origin_choice": 2, "cell": {"a": 7.464, "c": 15.02}, "sites": [["Gd", "8b", 0, 0.25, 0.125], ["Ru", "32g", 0.1153, 0.1027, 0.4366], ["B", "32g", 0.1419, 0.0831, 0.2936]], "relaxed_in": "r²SCAN", "starting_structure": "a calculated one from the Open Quantum Materials Database"}, "values": {"filled_shells": {"Gd 5d": {"electrons_per_atom": 2.0, "centre_eV": -3.0, "lower_mark_eV": -8.1, "upper_mark_eV": -0.3}, "Gd 4f": {"electrons_per_atom": 7.1, "centre_eV": -4.35, "lower_mark_eV": -4.5, "upper_mark_eV": -4.1}, "Ru 4d": {"electrons_per_atom": 7.2, "centre_eV": -2.8, "lower_mark_eV": -6.0, "upper_mark_eV": -0.5}, "B 2p": {"electrons_per_atom": 2.4, "centre_eV": -4.18, "lower_mark_eV": -7.2, "upper_mark_eV": -1.4}}, "states_at_the_fermi_level_per_eV_per_atom": 0.75, "mean_states_per_eV_per_atom_in_ranges_from_the_fermi_level": {"−1.5 to 0 eV": 0.81, "−0.3 to 0 eV": 0.92, "0 to 0.3 eV": 0.37, "0 to 1.5 eV": 0.28}, "shares_at_the_fermi_level_percent": {"Ru 4d": 72, "B 2p": 13, "Gd 5d": 8, "Gd 4f": 1, "the rest": 7}, "states_at_the_fermi_level_per_eV_per_atom_of_its_element": {"Gd 5d": 0.51, "Gd 4f": 0.056, "Ru 4d": 1.22, "B 2p": 0.21}}, "ground_state": {"method": "r²SCAN", "program": "our DFT code", "energy_above_hull_meV_per_atom": 0, "magnetic_order": "antiferromagnetic", "kind_of_order_is_decided_in_this_method": false}, "notes_on_the_results": {"notes": ["Within 1.5 eV of the Fermi level the density of states, per eV and atom and averaged over about 0.1 eV, is highest (0.97) at −0.25 eV. Within 1.5 eV of the Fermi level it is lowest (0.024) at +0.45 eV.", "The remaining notes are on the crystal's structure and ground state.", "The magnetic order is undecided, since the lowest states are too close to rank with confidence."]}, "run_times": {"this_property": ["Our DFT code, r²SCAN single point with density of states, with its SCF unconverged (36 atoms, 6×6×6 k-mesh, 10×10×10 k-mesh for the density of states, spin-polarised): 11 min on 16 vCPUs (AMD EPYC).", "Our DFT code, r²SCAN single point with density of states (36 atoms, 6×6×6 k-mesh, 10×10×10 k-mesh for the density of states, spin-polarised): 13 min on 32 vCPUs (Intel Xeon).", "Together these used 9.9 vCPU-hours."]}}